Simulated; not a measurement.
{"material": "amorphous Co₆₅B₃₀Fe₅", "nominal_atomic_percent": {"B": 30.0, "Co": 65.0, "Fe": 5.0}, "how_its_cells_were_made": "The learned potential PET-OMat-S 1.0 cooled 4 melts of about 100 atoms (starting temperature 2400 to 2600 K) at 66 to 71 K/ps, with its pressure corrected to DFT's, to 45% of their starting temperature, and then to 300 K in a few ps. VASP, in r²SCAN at one k-point, with collinear spin from a ferromagnetic start, then relaxed each glass's atoms and volume at 0 K. So fast a quench leaves more disorder than a real glass has, and the composition may really crystallise or unmix.", "cell": "Number 1 of 4. One cell's values scatter about the glass's.", "atoms_in_the_cell": {"B": 30, "Co": 64, "Fe": 5}, "structure": {"method": "A learned potential's quench, relaxed in r²SCAN by VASP.", "cubic_cell_side_angstrom": 9.669, "positions_angstrom": {"B": [[0.38, 3.1, 6.63], [9.5, 9.01, 5.29], [5.52, 6.9, 3.22], [8.3, 7.71, 8.5], [2.31, 1.42, 1.81], [1.57, 9.17, 6.28], [2.87, 4.66, 3.57], [7.27, 8.94, 7.51], [2.35, 6.5, 7.43], [3.86, 2.1, 1.48], [0.37, 4.97, 9.14], [8.81, 6.32, 7.18], [8.89, 1.94, 9.58], [1.61, 0.81, 7.58], [3.94, 3.61, 0.36], [4.35, 2.0, 6.55], [4.24, 9.19, 4.78], [8.88, 2.53, 2.91], [7.43, 5.79, 6.13], [5.23, 6.81, 9.57], [7.24, 2.62, 6.58], [9.08, 0.42, 1.29], [5.7, 2.89, 3.68], [3.04, 4.64, 7.06], [1.58, 8.07, 0.46], [2.77, 7.83, 1.95], [7.13, 7.49, 2.42], [7.08, 4.23, 0.86], [7.87, 9.14, 4.19], [6.02, 9.62, 0.73]], "Co": [[1.2, 5.98, 1.15], [1.05, 4.96, 7.08], [9.35, 0.61, 3.55], [1.55, 1.86, 3.67], [1.69, 3.79, 5.01], [6.92, 7.76, 0.35], [7.24, 6.2, 4.02], [0.45, 4.16, 3.03], [5.41, 4.88, 9.42], [4.89, 8.08, 1.63], [3.67, 5.71, 1.84], [6.26, 5.84, 1.69], [5.42, 1.07, 2.36], [0.49, 2.02, 1.5], [3.72, 7.44, 3.77], [5.37, 1.35, 5.06], [6.09, 4.52, 7.2], [3.47, 0.14, 3.0], [0.58, 6.87, 8.59], [0.86, 7.21, 6.06], [3.7, 2.69, 3.55], [8.04, 5.7, 9.28], [2.95, 5.83, 5.42], [5.97, 8.69, 3.94], [4.33, 3.29, 8.05], [3.35, 8.07, 6.18], [7.11, 3.08, 8.84], [0.64, 1.2, 5.8], [7.75, 0.56, 5.83], [7.46, 2.02, 1.34], [8.89, 2.9, 4.96], [5.62, 8.82, 6.32], [4.27, 3.76, 5.61], [0.75, 0.41, 9.38], [6.13, 1.22, 7.49], [4.3, 6.18, 7.64], [5.2, 1.63, 9.65], [9.28, 5.43, 4.96], [2.58, 2.14, 9.48], [5.35, 3.49, 1.75], [1.73, 8.78, 4.3], [5.09, 8.73, 8.75], [7.47, 3.98, 2.91], [6.57, 6.87, 7.74], [2.54, 4.8, 9.07], [2.98, 0.94, 5.41], [3.7, 0.74, 7.84], [2.19, 8.55, 8.12], [1.54, 6.31, 3.51], [2.36, 3.71, 1.74], [7.49, 9.38, 2.15], [9.05, 3.92, 0.89], [0.63, 3.08, 8.71], [8.72, 1.74, 7.58], [5.4, 6.49, 5.53], [2.33, 2.67, 6.99], [8.7, 5.93, 2.11], [7.78, 0.22, 9.29], [9.43, 9.06, 7.41], [8.45, 4.24, 7.09], [7.24, 1.61, 3.73], [3.21, 7.04, 9.62], [7.96, 7.74, 5.79], [1.25, 9.29, 2.02]], "Fe": [[3.3, 9.59, 0.51], [6.78, 3.99, 5.11], [9.17, 7.96, 0.88], [9.27, 7.72, 3.53], [4.97, 4.96, 3.68]]}}, "density": {"method": "The volume that VASP's r²SCAN gave after the learned potential's quench.", "known_error": "Against 31 measured amorphous metals it was 3% high on average, and its root-mean-square error in a change was 9%.", "g_per_cm3": 8.04}}